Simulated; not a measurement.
{"formula": "KCuPdO2", "space_group": "Imma", "property": "effective masses", "method": {"name": "r²SCAN without spin–orbit coupling or phonons, as the bare bands' conductivity masses, averaged over each edge's carriers at 300 K", "program": "The DFT code and BoltzTraP2 26.3.1", "known_error": "We have no test on the edges of a gap that may lie between d levels, whose masses depend strongly on the functional."}, "notes": ["A carrier's mass is the harmonic mean over directions.", "The distance to the next band is the least at one k-point, among the states within 0.1 eV of the edge.", "Coordinates of k are in the reciprocal axes of the conventional cell.", "The remaining notes are on the crystal's structure and ground state.", "r²SCAN binds monovalent Cu in oxides too weakly against divalent Cu and the metal, by about 0.1 eV for each Cu atom in our test against measurement. So it makes Cu₂O unstable against CuO and Cu, though the real one is stable.", "r²SCAN puts Cu's and Ag's filled d levels too high, so such a compound's gap is typically 0.8 to 1.5 eV too narrow, and can close."], "caution": "Some of these results are doubtful; see the notes after them.", "values": {"electron_mass_mₑ": 2.1, "electron_masses_by_direction_mₑ": {"along a": 1.1, "along b": 1.9, "along c": 42}, "electron_density_of_states_mass_mₑ": 7.7, "effective_density_of_conduction_states_at_300_K_per_cm3": 5.4e+20, "conduction_bottom_at": "zone-boundary point k = (0.5, 0.5, 0.5)", "distance_to_the_next_conduction_band_eV": 0.0, "hole_mass_mₑ": 1.4, "hole_masses_by_direction_mₑ": {"along b": 0.68, "along c": 2.8, "along a": 3.6}, "hole_density_of_states_mass_mₑ": 1.8, "effective_density_of_valence_states_at_300_K_per_cm3": 5.9e+19, "valence_top_at": "Γ", "distance_to_the_next_valence_band_eV": 0.14}, "structure": {"cell": {"a": 5.801, "b": 6.427, "c": 9.004}, "sites": [["K", "4e", 0, 0.25, 0.6095], ["Cu", "4a", 0, 0, 0], ["Pd", "4c", 0.25, 0.25, 0.25], ["O", "8h", 0, 0.0385, 0.1975]], "relaxed_in": "r²SCAN", "starting_structure": "a calculated one, made by putting other elements into a structure from the Materials Project or the Crystallography Open Database and relaxing it with the learned potential PET-OMat"}, "ground_state": {"method": "r²SCAN", "program": "dft", "energy_above_hull_meV_per_atom": 35, "magnetic_order": "none"}, "notes_on_the_results": {"notes": ["Two bands meet at the conduction bottom, to within 5 meV.", "The gap of these bands, 1.48 eV, is well under HSE06's with spin–orbit coupling, 2.68, so their edges may be other states than the real ones, or have other shapes."]}, "run_times": {"this_property": ["r²SCAN single point with band energies, 2 runs (10 atoms, 4×4×4 k-mesh): 13 s (bands at 1 k-point) and 22 s (bands at 64 k-points) on 4 vCPUs (Intel Xeon).", "r²SCAN single point with band energies, 4 runs (10 atoms, 4×4×4 k-mesh): from 8 s (bands at 288 k-points) to 21 s (bands at 320 k-points) on 16 vCPUs (Intel Xeon), summing to 53 s.", "BoltzTraP2, band interpolation and Boltzmann transport (10 atoms, 5 bands, 569 irreducible k-points): 9 s on 4 vCPUs (AMD EPYC).", "Together these used 17 vCPU-minutes."]}}